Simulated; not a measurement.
{"formula": "Sc3ZrC2Te2", "space_group": "P3m1", "property": "plasma frequency and Fermi velocity", "method": {"name": "r²SCAN", "program": "The DFT code and BoltzTraP2 26.3.1", "known_error": "In our tests on 28 metals, its plasma frequencies missed the measured ones by 13% in the median and were mostly too high, most of all in the magnets Fe and FeSn, at 1.7 and 2.6 times the measured."}, "notes": ["BoltzTraP2 interpolated the bands from 165 irreducible k-points. The sums over the Fermi surface are at 300 K, without spin–orbit coupling. The plasma frequency is Drude's, unscreened. All electrons are taken to have one mean free path λ, which isn't calculated. Correlations that make electrons heavier are left out."], "values": {"plasma_frequency_eV": 2.97, "rms_fermi_velocity_1e5_m_per_s": 3.66, "resistivity_times_mean_free_path_1e-16_ohm_m2": 21.6, "lowest_plasma_frequency_eV": 1.01, "highest_plasma_frequency_eV": 3.57, "resistivity_times_mean_free_path_along_best_axis_1e-16_ohm_m2": 15.1, "resistivity_times_mean_free_path_along_worst_axis_1e-16_ohm_m2": 164}, "structure": {"cell": {"a": 3.58, "c": 13.166}, "sites": [["Sc", "1a", 0, 0, 0], ["Sc", "1a", 0, 0, 0.3169], ["Sc", "1b", "1/3", "2/3", 0.4955], ["Zr", "1b", "1/3", "2/3", 0.8187], ["C", "1c", "2/3", "1/3", 0.4083], ["C", "1c", "2/3", "1/3", 0.9057], ["Te", "1a", 0, 0, 0.6588], ["Te", "1b", "1/3", "2/3", 0.158]], "relaxed_in": "r²SCAN", "starting_structure": "a calculated one from the Open Quantum Materials Database"}, "ground_state": {"method": "r²SCAN", "program": "dft", "energy_above_hull_meV_per_atom": 82, "magnetic_order": "none"}, "notes_on_the_results": {"notes": ["The plasma frequency is 3.57 eV in the ab plane and 1.01 along c, with a root mean square of 2.97. On their own k-mesh, these sums have 0.46 states per eV and atom at the Fermi level.", "The resistivity times λ is 15.1 × 10⁻¹⁶ Ω m² in the ab plane and 164 along c, with a harmonic mean of 21.6."]}, "run_times": {"this_property": ["r²SCAN single point with band energies (8 atoms, 363 k-points, bands at 77 k-points): 17 s on 4 vCPUs (AMD EPYC).", "r²SCAN single point with band energies, 2 runs (8 atoms, 363 k-points): 9 s (bands at 165 k-points) and 11 s (bands at 320 k-points) on 16 vCPUs (AMD EPYC).", "BoltzTraP2, band interpolation and Boltzmann transport, 2 runs (8 atoms, 6 bands): 3 s (77 irreducible k-points) and 3 s (165 irreducible k-points) on 4 vCPUs (AMD EPYC).", "Together these used 6.9 vCPU-minutes."]}}